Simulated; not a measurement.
{"formula": "Sr2MgUO6", "space_group": "P2_1/c", "property": "point defect", "of": {"defect": "Sr on Mg's site"}, "method": {"name": "r²SCAN supercell at one k-point, searched from several starting structures in PBEsol, corrected for its size, and set against HSE06's band edges", "program": "VASP 6.6.1, with our DFT code for the band edges and the permittivity, and pydefect 0.10.1 for the correction"}, "notes": ["Charges from +2 to −2 were calculated, in a supercell of 80 atoms whose images lie 11.6 Å apart. There, at one mean-value k-point, away from Γ, VASP relaxed 16 defect structures with PBEsol, and then, with r²SCAN, the best at each charge that the defect held. A relaxation stops, often at its first step in the second functional, once it is predicted to gain under 4 meV more in the first or 8 meV in the second, and that gain is counted. One that runs out of steps may have up to 50 meV left. The size correction (after Kumagai and Oba) uses a static permittivity of 13.3 to 14.7 by axis.", "The band edges are HSE06's, by our DFT code, 4.0 eV apart. Aligned by the mean electrostatic potential, HSE06's valence-band top lies 0.78 eV below r²SCAN's, and its conduction-band bottom 0.87 eV above r²SCAN's, whose gap is 2.38 eV with the supercell's settings. These values leave out spin–orbit coupling, which narrows the ground state's gap by 0.29 eV. Unless it is said below, a deep level stays put while those edges move, so its depth changes by that edge's shift.", "An electron that might trap itself beside it wasn't sought. This Sr has no valence electron left to give once the defect's charge is 0, so at +2 the further holes are on the host's atoms. Only the nearest neighbours are listed, so longer bonds may be left out.", "The remaining notes are on the crystal's structure and ground state.", "Where empty 5f levels set the gap, that in r²SCAN can be far narrower than a hybrid functional's, and we haven't tested it against measurement.", "With spin–orbit coupling a gap in r²SCAN is usually too narrow, so it needn't be nearer the real one than the gap without."], "caution": "Some of these results are doubtful; see the notes after them.", "values": {"stable_charges": null, "transition_levels": null, "formation_energy_with_fermi_level_at_valence_band_top_eV": null, "formation_energy_with_fermi_level_in_mid_gap_eV": null}, "structure": {"cell": {"a": 5.789, "b": 5.823, "c": 10.009, "beta": 125.16}, "sites": [["Sr", "4e", 0.2412, 0.0332, 0.7487], ["Mg", "2a", 0, 0, 0], ["U", "2d", 0.5, 0, 0.5], ["O", "4e", 0.1779, 0.2122, 0.462], ["O", "4e", 0.2468, 0.7167, 0.4592], ["O", "4e", 0.3268, 0.0186, 0.2518]], "relaxed_in": "r²SCAN", "starting_structure": "a calculated one from the Materials Project"}, "ground_state": {"method": "r²SCAN", "program": "our DFT code", "energy_above_hull_meV_per_atom": 9, "magnetic_order": "none"}, "notes_on_the_results": {"notes": ["The defect's levels aren't settled, since at a charge of −1 a run didn't finish or didn't settle.", "The study goes on without counting those runs of the defect, so none of the numbers below is settled. That leaves no calculated state at a charge of −1, though one there may be stable. It may lie far lower, so any formation energy below may be far too high, and any charge beyond those that were calculated is a guess. As the Fermi level rises through the gap, the defect's charge goes from +2 to 0. (+2/0) isn't settled: at a charge of +1, its electron might trap itself in so polar a crystal, and no distortion that would trap it was calculated. Whatever that state's energy, the charges +2 and 0 cross 0.09 eV above the valence-band top and 3.94 eV below the conduction-band bottom. The charge of 0 may not be stable at all, since the state at a charge of +1 may lie lower.", "At a charge of 0, it has 6 O at 2.34 Å, where Mg had 6 O at 2.11 Å. At a charge of +2, it has 6 O at 2.26 to 2.43 Å, where Mg had 6 O at 2.11 Å, and one O atom has moved 1.0 Å off its site, and two O have formed a bond of 1.49 Å.", "Formation energy, not settled: 1.31 eV with the Fermi level in mid-gap (1.13 eV at the valence-band top and 1.31 eV at the conduction-band bottom), under the conditions of growth that favour the defect most, with chemical potentials, counted from the elements at 0 K, of −5.17 eV for Sr and −4.85 eV for Mg, in equilibrium with solid MgO from the Materials Project, solid Sr₂UO₅ from the Materials Project and solid Sr₃UO₆ from the Materials Project. Under the conditions that favour it least, it costs 0.24 eV more. These energies put the crystal 9 meV per atom above its competing phases of other formulas, which is within the functional's error, so it is taken as level with them, which narrows the chemical potentials' range or fixes them.", "At a charge of −1 at least one starting structure didn't settle, or rearranged the whole cell, and is left out. Much of the conduction-band bottom lies on U, whose 5f levels r²SCAN misplaces, so the defect's levels are less sure than usual.", "These further numbers aren't settled. At a charge of +1 the search for a trapped hole found one that is bound by 0.60 eV, but only 22% of it lies on its leading atom. The distortion that traps the hole costs 0.66 eV, so that its light would peak at 2.77 eV. With a calculated band mass of 20 free-electron masses, a hydrogen-like model would bind the electron at a charge of +1 by roughly 5.5 eV, though it doesn't hold for so tight an orbit."], "on_the_method": {"known_error": "This sort of defect wasn't checked systematically, but donors' levels deeper than 0.1 eV were 0.4 eV from measured ones on average, and anion vacancies' 0.6 eV; formation energies were 0.5 eV off for Schottky and Frenkel pairs, nearly all in halides, and a like calculation of neutral oxygen vacancies was 0.8 eV off."}}, "run_times": {"this_property": ["Our DFT code, r²SCAN single point (20 atoms, 36 k-points): 13 s on 4 vCPUs (AMD EPYC).", "Our DFT code, HSE06 single point with band energies (20 atoms, 36 k-points, bands at 5 k-points): 2.4 min on 16 vCPUs (AMD EPYC).", "Our DFT code, r²SCAN single point with band energies (20 atoms, 64 k-points, bands at 4 k-points): 20 s on 4 vCPUs (Intel Xeon 6975P-C).", "Our DFT code, r²SCAN DFPT Γ-point phonons, permittivity and Born charges with their ground state (20 atoms, 60 k-points, 96-point k-mesh for the field's response in a reduced basis): 82 min on 4 vCPUs (Intel Xeon Platinum 8259CL).", "pydefect, finite-size charge corrections, 14 runs: 2 to 5 s each on 4 vCPUs, summing to 36 s.", "Its runs, timed or not, include those on the perfect crystal, and any on an element, but not those behind its hull of competing phases."]}}